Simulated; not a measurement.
{"material": "amorphous SiO₂/largely crystalline HfO₂ with an oxide layer of 50% Sc and 50% V", "family": "dipole layers between amorphous silica and largely crystalline hafnia", "design": {"dopant": "Sc", "codopant": "V", "share": 50}, "added_cations_1e14_per_cm2": {"Sc": 3.63, "V": 3.63}, "method": "Learned potentials made this structure. NEP89 quenched the two films, and PET-MAD relaxed them, and then, with every mass set to 25 u, melted the middle of the stack at 5000 K, held it at 3200 K for 4.5 ps, cooled it to 1400 K in 9 ps and then to 100 K, and relaxed it. r²SCAN at 500 eV (PAW, Γ point, dipole correction) then relaxed it for up to 12 steps, towards 0.12 eV/Å. Atoms tagged 0 stayed where the potentials put them, and those tagged 2 moved as one body. The undoped stacks' and crystalline oxides' values were calculated beforehand in the DFT code, with the same PAW files. A threshold shift is the vacuum step of a blank, which is the same stack with a layer of HfO₂, less this stack's.", "check_against_measurements": "This method missed its check: for six elements, differences between mean shifts were 0.32 V off, where 0.25 was allowed and predicting no change gives 0.44. That supports a large change's direction, and not its size. The other quantities are unchecked. Measured with Sc alone, in other stacks: −0.05 V for a whole film of its oxide, with fixed charge taken out (Adachi et al., ECS Transactions 11(4), 157, 2007). No measured shift was compared for V.", "limits": "There is no silicon channel, gate metal or fixed charge, and the layer was put at the interface by hand. The potentials have no explicit long-range electrostatics. PET-MAD's energies favour large dipoles more than r²SCAN's do, so it probably exaggerates differences between layers. The slab's free faces can set its gap. The melt's height is fixed by an assumed volume for each oxide, which the added thickness mostly repeats.", "note": "This is one small glass. Its step scatters from glass to glass by 0.6 to 1.2 V, depending on the layer, so only the mean of many is a prediction. A state's shares are as the DFT code divides it among the atoms, and another division would give other shares.", "zero_of_the_shifts": "The blank only adds HfO₂ to HfO₂, which should shift nothing, yet its vacuum step lies 0.26 ± 0.05 V from that of the stack with no layer, for an unknown cause. So the zero of these shifts is unsure by about that much, and those from the blank were mostly more negative than the measured ones. This layer's mean shift is negative from the blank and positive from the stack with no layer, so the calculation doesn't show which way it moves a threshold.", "threshold_shift_of_all_cells_V": {"mean": -0.174, "standard_error": 0.071, "cells": 126, "mean_from_the_stack_with_no_layer": 0.092}, "r2SCAN": {"vacuum_step_hafnia_less_silica_eV": -2.193, "slab_gap_eV": 2.361, "highest_filled_state_shares": {"O": 0.96, "Si": 0.03, "Hf": 0.0, "Sc": 0.01, "V": 0.0}, "lowest_empty_state_shares": {"O": 0.28, "Si": 0.0, "Hf": 0.01, "Sc": 0.01, "V": 0.7}, "threshold_shift_V": 0.575, "largest_force_left_eV_per_angstrom": 0.335, "dopants": {"Sc": {"effective_coordination_number": 4.28, "oxygen_bond_angstrom": 2.03, "share_of_its_oxygens_on_Si": 0.24, "share_of_its_oxygens_on_Hf": 0.71}, "V": {"effective_coordination_number": 3.57, "oxygen_bond_angstrom": 1.704, "share_of_its_oxygens_on_Si": 0.07, "share_of_its_oxygens_on_Hf": 0.57}}, "Si_O_Si_bridges": 45, "oxygens_on_one_Si": 6, "O_O_bonds": 0}, "structure_from_the_learned_potentials": {"cell_angstrom": [10.5, 10.5, 29.0], "elements": "O O O O Si O Si O O O O O Si O O Si Si Si O Si Si O O O Si O Si O O Si O O O Si O O O O O Si Si O O Si O O O O O Si Si O O O O O O Si Si O Si O O O Si Si O O Si O O Si O O Hf Hf O O O O O O O O O Hf Hf O Hf O Hf Hf Hf Hf O O Hf O Hf O O O O O O O O Hf Hf O Hf Hf Hf O O O Hf O O O O O O Hf O Hf O O O O O O Hf Hf O O O Hf O O O O Hf Hf O Sc O O O Sc O O O V O O V V O O O O Sc O V O O Sc", "tags": "101100001101111010111001000011101101111100010001011101000000111001010010112112121122211212111222212212111212222211222221211211111212212111122212111111111111111111111111", "positions_angstrom": [[4.458, 7.987, 9.942], [8.443, 6.073, 7.585], [5.535, 2.581, 13.233], [5.292, 0.138, 18.327], [9.724, 2.888, 8.066], [2.887, 0.908, 7.771], [4.263, 3.494, 6.738], [10.034, 6.24, 5.575], [0.798, 9.115, 9.923], [0.36, 2.606, 11.592], [4.219, 4.968, 6.072], [9.842, 6.576, 10.001], [3.474, 1.795, 9.004], [5.007, 5.456, 9.862], [4.039, 3.159, 15.149], [7.697, 0.242, 5.596], [1.855, 1.962, 11.615], [8.454, 5.959, 5.952], [6.306, 1.61, 11.005], [4.053, 3.278, 13.53], [6.396, 5.531, 10.682], [3.634, 6.554, 7.933], [2.22, 6.694, 5.769], [9.63, 0.302, 11.301], [1.938, 1.7, 6.684], [7.77, 4.581, 5.361], [6.352, 8.117, 5.855], [4.83, 7.526, 5.711], [7.67, 5.198, 9.781], [5.731, 0.215, 10.482], [8.31, 2.547, 12.058], [3.028, 2.708, 5.982], [8.915, 8.825, 8.733], [9.035, 5.612, 9.023], [8.655, 2.882, 6.879], [9.254, 2.074, 9.441], [6.435, 7.011, 11.419], [1.699, 0.349, 11.784], [2.474, 2.273, 10.164], [9.464, 1.922, 11.07], [7.491, 9.409, 8.239], [9.236, 10.458, 5.152], [0.541, 7.594, 7.67], [0.456, 9.864, 11.428], [6.641, 9.567, 5.123], [3.904, 3.24, 8.331], [10.012, 4.357, 8.701], [6.766, 9.934, 9.552], [6.643, 8.289, 7.438], [3.835, 6.534, 9.506], [6.684, 2.77, 12.047], [4.089, 7.469, 12.464], [7.672, 0.173, 7.23], [0.379, 8.556, 12.318], [0.144, 10.117, 7.437], [0.609, 8.67, 5.268], [5.844, 3.1, 6.567], [0.024, 8.908, 8.518], [0.727, 7.261, 6.069], [7.322, 1.73, 5.044], [3.311, 6.321, 13.263], [2.835, 2.532, 12.771], [2.472, 6.279, 10.286], [1.306, 0.767, 5.512], [0.179, 10.134, 5.807], [5.16, 8.054, 11.399], [0.671, 2.4, 7.485], [3.97, 4.858, 13.109], [3.73, 6.478, 6.336], [7.495, 7.1, 5.309], [4.467, 0.7, 9.63], [7.357, 3.101, 5.95], [5.397, 2.974, 17.89], [9.663, 6.197, 14.03], [7.402, 7.071, 23.528], [1.33, 3.661, 19.816], [4.977, 7.25, 18.265], [8.55, 1.821, 23.956], [2.415, 5.288, 20.242], [8.876, 3.572, 22.143], [10.312, 3.483, 18.372], [10.224, 8.975, 20.315], [3.299, 5.317, 23.954], [0.902, 3.568, 21.95], [0.863, 8.82, 23.909], [1.159, 0.01, 19.79], [8.825, 2.115, 18.746], [8.551, 8.819, 23.956], [6.123, 3.504, 19.785], [6.15, 3.573, 21.944], [4.602, 7.112, 16.187], [3.907, 9.057, 18.488], [1.316, 6.916, 19.881], [7.402, 3.571, 23.53], [3.305, 8.824, 23.953], [6.109, 8.822, 23.897], [4.741, 8.823, 22.423], [3.766, 5.31, 16.906], [9.993, 8.821, 22.434], [3.304, 1.821, 23.952], [5.44, 9.63, 11.679], [3.621, 3.571, 22.135], [8.138, 2.513, 16.785], [2.328, 8.668, 19.869], [0.175, 9.866, 17.901], [3.626, 7.072, 22.143], [10.29, 5.326, 20.311], [4.741, 1.823, 22.423], [7.405, 0.07, 23.529], [0.86, 1.822, 23.911], [9.993, 1.822, 22.435], [2.155, 3.57, 23.533], [6.513, 0.116, 19.928], [4.933, 1.84, 20.298], [8.874, 7.074, 22.138], [6.105, 5.322, 23.9], [2.155, 7.071, 23.534], [6.152, 7.07, 21.942], [0.904, 7.074, 21.949], [4.993, 8.893, 20.282], [3.625, 0.074, 22.136], [5.389, 5.308, 20.261], [9.877, 3.101, 14.719], [2.16, 0.071, 23.535], [2.455, 3.194, 17.855], [6.203, 7.141, 19.825], [7.999, 0.182, 18.342], [2.234, 1.87, 20.056], [2.631, 0.131, 18.27], [0.857, 5.325, 23.901], [10.188, 1.532, 20.141], [8.547, 5.324, 23.953], [4.738, 5.321, 22.425], [5.886, 2.783, 15.897], [6.109, 1.824, 23.897], [7.481, 8.84, 20.035], [7.893, 4.035, 19.019], [9.374, 5.378, 18.472], [4.858, 9.046, 16.447], [8.878, 0.071, 22.144], [0.903, 0.07, 21.954], [6.152, 0.07, 21.943], [8.959, 8.705, 18.634], [9.989, 5.324, 22.429], [3.195, 6.865, 14.769], [8.183, 6.953, 15.511], [6.398, 4.312, 11.727], [1.772, 10.093, 15.61], [7.447, 1.896, 20.185], [3.733, 1.748, 18.633], [10.34, 7.23, 18.409], [7.862, 6.74, 18.764], [7.216, 3.925, 14.826], [2.261, 4.647, 16.934], [6.243, 0.968, 15.527], [6.303, 6.678, 15.367], [0.72, 6.408, 14.509], [8.719, 3.682, 15.628], [1.358, 5.504, 18.051], [9.007, 5.318, 16.445], [2.545, 8.046, 17.249], [1.264, 5.03, 15.42], [6.576, 10.034, 16.714], [1.67, 6.239, 12.93], [1.233, 9.039, 16.64], [0.434, 7.782, 15.554], [8.113, 8.58, 16.647], [0.862, 7.023, 11.07]]}, "structure_after_r2SCAN": {"cell_angstrom": [10.5, 10.5, 29.0], "elements": "O O O O Si O Si O O O O O Si O O Si Si Si O Si Si O O O Si O Si O O Si O O O Si O O O O O Si Si O O Si O O O O O Si Si O O O O O O Si Si O Si O O O Si Si O O Si O O Si O O Hf Hf O O O O O O O O O Hf Hf O Hf O Hf Hf Hf Hf O O Hf O Hf O O O O O O O O Hf Hf O Hf Hf Hf O O O Hf O O O O O O Hf O Hf O O O O O O Hf Hf O O O Hf O O O O Hf Hf O Sc O O O Sc O O O V O O V V O O O O Sc O V O O Sc", "tags": "101100001101111010111001000011101101111100010001011101000000111001010010112112121122211212111222212212111212222211222221211211111212212111122212111111111111111111111111", "positions_angstrom": [[4.398, 7.968, 9.981], [8.443, 6.073, 7.585], [5.666, 2.581, 13.327], [5.702, -0.21, 18.62], [9.724, 2.888, 8.066], [2.887, 0.908, 7.771], [4.263, 3.494, 6.738], [10.034, 6.24, 5.575], [0.797, 9.103, 9.922], [0.409, 2.564, 11.619], [4.219, 4.968, 6.072], [9.827, 6.545, 10.043], [3.493, 1.786, 8.992], [4.965, 5.437, 9.896], [3.968, 2.891, 15.164], [7.697, 0.242, 5.596], [1.897, 1.894, 11.607], [8.454, 5.959, 5.952], [6.277, 1.595, 11.056], [4.125, 3.155, 13.563], [6.391, 5.507, 10.655], [3.634, 6.554, 7.933], [2.22, 6.694, 5.769], [9.651, 0.282, 11.314], [1.938, 1.7, 6.684], [7.77, 4.581, 5.361], [6.352, 8.117, 5.855], [4.83, 7.526, 5.711], [7.646, 5.152, 9.737], [5.738, 0.203, 10.486], [8.342, 2.54, 12.031], [3.028, 2.708, 5.982], [8.915, 8.818, 8.733], [9.028, 5.603, 9.024], [8.655, 2.882, 6.879], [9.289, 2.064, 9.448], [6.477, 7.013, 11.323], [1.722, 0.288, 11.786], [2.473, 2.224, 10.146], [9.51, 1.901, 11.07], [7.491, 9.409, 8.239], [9.236, 10.458, 5.152], [0.541, 7.594, 7.67], [0.464, 9.824, 11.419], [6.641, 9.567, 5.123], [3.904, 3.24, 8.331], [10.012, 4.357, 8.701], [6.786, 9.936, 9.562], [6.643, 8.289, 7.438], [3.794, 6.516, 9.516], [6.723, 2.766, 12.055], [4.222, 7.387, 12.528], [7.672, 0.173, 7.23], [0.374, 8.519, 12.317], [0.144, 10.117, 7.437], [0.609, 8.67, 5.268], [5.844, 3.1, 6.567], [0.024, 8.908, 8.518], [0.727, 7.261, 6.069], [7.322, 1.73, 5.044], [3.551, 6.255, 13.432], [2.95, 2.438, 12.713], [2.428, 6.262, 10.305], [1.306, 0.767, 5.512], [0.179, 10.134, 5.807], [5.185, 8.026, 11.39], [0.671, 2.4, 7.485], [4.071, 4.749, 13.202], [3.73, 6.478, 6.336], [7.495, 7.1, 5.309], [4.497, 0.693, 9.605], [7.357, 3.101, 5.95], [5.682, 2.675, 18.22], [9.928, 5.856, 14.256], [7.822, 6.685, 23.804], [1.736, 3.284, 20.129], [5.325, 6.854, 18.513], [8.97, 1.436, 24.232], [2.794, 4.92, 20.471], [9.296, 3.187, 22.419], [10.777, 3.187, 18.706], [10.648, 8.55, 20.587], [3.72, 4.932, 24.23], [1.322, 3.183, 22.226], [1.283, 8.435, 24.185], [1.579, -0.394, 20.058], [9.284, 1.737, 18.999], [8.971, 8.434, 24.232], [6.531, 3.115, 20.056], [6.571, 3.188, 22.22], [5.081, 6.775, 16.395], [4.327, 8.698, 18.717], [1.684, 6.552, 20.132], [7.822, 3.185, 23.806], [3.726, 8.439, 24.229], [6.53, 8.437, 24.174], [5.162, 8.438, 22.699], [4.406, 4.806, 16.892], [10.414, 8.436, 22.71], [3.725, 1.436, 24.228], [5.443, 9.606, 11.672], [4.042, 3.185, 22.411], [9.046, 1.914, 16.969], [2.735, 8.271, 20.102], [0.579, 9.481, 18.208], [4.046, 6.686, 22.419], [10.687, 4.975, 20.574], [5.161, 1.437, 22.699], [7.825, -0.316, 23.806], [1.281, 1.437, 24.187], [10.413, 1.436, 22.711], [2.575, 3.184, 23.809], [6.932, -0.245, 20.207], [5.357, 1.455, 20.588], [9.294, 6.689, 22.414], [6.525, 4.936, 24.176], [2.575, 6.685, 23.81], [6.572, 6.684, 22.218], [1.324, 6.688, 22.225], [5.383, 8.514, 20.541], [4.045, -0.312, 22.412], [5.818, 4.928, 20.544], [9.921, 2.934, 14.655], [2.58, -0.315, 23.811], [2.891, 2.869, 18.041], [6.56, 6.771, 20.082], [8.403, -0.179, 18.642], [2.652, 1.509, 20.337], [3.043, -0.23, 18.56], [1.278, 4.94, 24.178], [10.617, 1.147, 20.414], [8.968, 4.938, 24.229], [5.159, 4.935, 22.701], [5.741, 2.695, 16.166], [6.529, 1.438, 24.173], [7.871, 8.457, 20.302], [8.261, 3.604, 19.161], [9.706, 4.994, 18.74], [5.362, 8.703, 16.741], [9.298, -0.315, 22.42], [1.324, -0.316, 22.23], [6.573, -0.315, 22.219], [9.333, 8.326, 18.896], [10.409, 4.939, 22.705], [3.688, 6.693, 14.961], [8.646, 6.654, 15.835], [6.42, 4.309, 11.735], [2.043, 9.763, 15.857], [7.87, 1.536, 20.44], [4.12, 1.39, 18.935], [10.725, 6.804, 18.637], [8.22, 6.359, 19.026], [7.364, 3.552, 15.44], [2.792, 4.287, 17.044], [6.288, 0.896, 15.995], [6.781, 6.384, 15.588], [0.981, 6.075, 14.738], [9.018, 3.265, 15.911], [2.085, 5.295, 18.126], [9.396, 4.911, 16.716], [2.948, 7.769, 17.419], [1.656, 4.723, 15.571], [6.964, 9.868, 16.967], [1.886, 6.257, 13.187], [1.57, 8.673, 16.881], [0.692, 7.418, 15.827], [8.498, 8.29, 16.959], [0.837, 6.938, 11.173]]}, "run_times": ["melt and quench of 2 cells with the learned potential PET-MAD, 64 runs (168 atoms): 1,994 to 5,073 s each on 4 vCPUs (AMD EPYC, Intel Xeon).", "r²SCAN relaxation, 128 runs (168 atoms): 128 to 999 s each on 16 vCPUs (AMD EPYC, Intel Xeon).", "HSE06 single point, 4 runs (168 atoms): 721 to 1,553 s each on 16 vCPUs (AMD EPYC, Intel Xeon)."]}